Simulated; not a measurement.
{"formula": "PdRhF6", "space_group": "P2_1/c", "property": "magnetic ground state among collinear orders", "method": {"name": "r²SCAN", "program": "dft", "known_error": "On insulators without a U in our tests, it told rightly whether a magnet has a net moment or is an antiferromagnet in 124 of 135, missed measured ordered moments by 0.4 μB on average, and gave an order to 9 of 22 that really have none. Its competing phases and elements may have used any of our builds. Put on one zero, their energies agreed within 0.13 meV per atom in nine of ten, but about one magnetic run in fifty ended in another state."}, "notes": ["The moments are spins alone, and a site's is that within a sphere whose radius is about 0.4 of its atom's shortest bond.", "A label such as F3 counts that element's sites, in the structure's order."], "caution": "Some of these results are doubtful; see the notes after them.", "structure": {"cell": {"a": 4.931, "b": 5.336, "c": 9.026, "beta": 122.28}, "sites": [["Pd", "2a", 0, 0, 0], ["Rh", "2d", 0.5, 0, 0.5], ["F", "4e", 0.0988, 0.1765, 0.4271], ["F", "4e", 0.2634, 0.6838, 0.4243], ["F", "4e", 0.4136, 0.0509, 0.2642]], "relaxed_in": "r²SCAN", "starting_structure": "a calculated one from the Alexandria database"}, "values": {"magnetic_order": "antiferromagnetic", "kind_of_order_is_decided_in_this_method": true, "net_moment_μB_per_formula_unit": 0.0, "site_moments_μB": {"Pd": [0.72, -0.72], "Rh": [0.13, -0.13], "F3": [0.1, -0.1]}, "list_of_orders": [{"order": "the ground state's order (spins opposed in none of the Pd–Pd pairs at 4.93 Å, all at 5.24 Å, all at 5.29 Å and none at 5.34 Å)", "energy_meV_per_magnetic_atom": -4.8}, {"order": "spins opposed in all of the Pd–Pd pairs at 4.93 Å, half at 5.24 Å, half at 5.29 Å and all at 5.34 Å", "energy_meV_per_magnetic_atom": -2.5}, {"order": "spins opposed in all of the Pd–Pd pairs at 4.93 Å, half at 5.24 Å, half at 5.29 Å and none at 5.34 Å", "energy_meV_per_magnetic_atom": -0.9}, {"order": "spins opposed in none of the Pd–Pd pairs at 4.93 Å, half at 5.24 Å, half at 5.29 Å and all at 5.34 Å", "energy_meV_per_magnetic_atom": -0.5}, {"order": "parallel spins", "energy_meV_per_magnetic_atom": 0}]}, "ground_state": {"method": "r²SCAN", "program": "dft", "energy_above_hull_meV_per_atom": 25}, "notes_on_the_results": {"notes": ["By their coarse meshes of k-points, the list's energies can be several meV off.", "Another structure of this formula, one built by analogy with a form of NiRhF₆, in space group R-3, lies 10 meV per atom below the crystal.", "Spins are parallel out to 4.93 Å, and opposed in all of the Pd–Pd pairs at 5.24 Å and in all at 5.29 Å. The spins form alternating (001) layers, 3.8 Å apart.", "This is the lowest state found from nine collinear starts. The list's distances and energies, per Pd, are from rougher runs with fewer k-points, on the structure relaxed from parallel spins. With the full k-points, and relaxed only where that promised a gain, this state lies 4.8 meV per Pd below parallel spins. Relaxing this order promised next to no gain, so its structure is the one to which the parallel start relaxed. The list leaves out further states, from +6.6 up.", "Without a U, the gap in r²SCAN of a compound with moments on an open d shell can be several times too narrow."]}}